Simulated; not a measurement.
{"material": "amorphous Zn₇₄Ga₂₆ oxide", "nominal_atomic_percent": {"Ga": 12.21, "O": 53.05, "Zn": 34.74}, "how_its_cells_were_made": "The learned potential PET-MAD-S 1.6 cooled 6 melts of about 98 atoms (starting temperature 2700 to 3100 K) at 60 to 69 K/ps, with its pressure corrected to DFT's, to 45% of their starting temperature, and then to 300 K in a few ps. VASP, in r²SCAN+rVV10 without spin, then relaxed each glass's atoms and volume at 0 K. Springs kept the hot anions from pairing. So fast a quench leaves more disorder than a real glass has, and the composition may really crystallise or unmix.", "cell": "Number 4 of 6. One cell's values scatter about the glass's.", "atoms_in_the_cell": {"Ga": 12, "O": 52, "Zn": 34}, "structure": {"method": "A learned potential's quench, last relaxed in r²SCAN+rVV10 by our DFT code.", "cubic_cell_side_angstrom": 10.48, "positions_angstrom": {"Ga": [[2.41, 1.48, 3.94], [4.38, 9.52, 7.29], [5.77, 5.23, 6.15], [7.63, 10.27, 0.56], [5.91, 3.6, 8.43], [5.29, 9.32, 4.17], [4.07, 6.5, 8.79], [1.83, 9.08, 9.2], [2.84, 4.46, 4.81], [8.15, 3.98, 4.24], [8.36, 7.38, 0.84], [2.78, 5.48, 1.77]], "O": [[5.78, 9.36, 8.51], [0.21, 1.68, 0.47], [2.47, 5.71, 8.44], [9.33, 7.34, 4.16], [3.58, 2.92, 4.11], [9.23, 3.84, 2.71], [4.94, 3.59, 6.77], [2.45, 2.57, 8.97], [1.79, 5.34, 3.46], [8.16, 8.22, 6.98], [4.58, 5.3, 2.01], [6.14, 1.98, 9.19], [10.19, 4.83, 9.9], [1.65, 7.59, 5.78], [4.86, 2.49, 1.3], [6.94, 6.76, 1.89], [4.25, 5.63, 5.04], [9.95, 5.7, 7.14], [8.75, 9.08, 1.37], [1.0, 0.02, 8.42], [4.07, 0.8, 7.02], [4.68, 4.54, 9.47], [7.91, 6.88, 9.63], [3.32, 8.39, 8.33], [6.6, 3.05, 3.93], [1.73, 0.71, 5.46], [2.89, 0.48, 2.46], [4.65, 8.67, 5.74], [7.37, 4.29, 0.09], [2.03, 3.95, 1.04], [9.82, 6.46, 1.49], [4.08, 8.29, 3.15], [2.07, 7.04, 1.17], [4.85, 7.16, 10.35], [0.44, 7.88, 8.98], [5.33, 0.65, 3.94], [1.89, 3.82, 6.21], [7.06, 8.9, 4.16], [7.37, 4.28, 7.56], [7.77, 1.38, 1.49], [9.9, 2.59, 8.06], [9.26, 3.09, 5.41], [8.41, 10.37, 9.31], [9.84, 10.09, 6.14], [5.85, 9.88, 0.98], [0.88, 8.89, 3.27], [8.96, 0.57, 3.71], [2.72, 9.69, 0.22], [7.31, 5.53, 5.03], [0.77, 2.1, 3.37], [5.47, 6.45, 7.54], [7.08, 1.04, 6.38]], "Zn": [[0.82, 3.32, 9.74], [4.65, 9.13, 10.14], [5.23, 1.8, 5.74], [3.09, 3.97, 7.74], [9.63, 1.7, 2.17], [1.81, 0.83, 0.91], [6.82, 7.69, 8.25], [5.07, 7.3, 1.9], [5.97, 5.53, 0.33], [8.22, 2.53, 7.02], [9.98, 1.05, 9.2], [0.46, 6.93, 3.14], [0.75, 3.84, 2.64], [1.16, 6.68, 7.4], [0.64, 6.49, 10.4], [7.45, 7.03, 3.71], [5.05, 3.62, 2.92], [7.96, 9.78, 5.7], [8.68, 5.26, 8.7], [10.21, 1.32, 5.09], [9.0, 4.68, 1.01], [9.65, 9.13, 7.93], [3.61, 3.15, 10.48], [9.37, 9.2, 3.24], [7.17, 1.2, 3.49], [4.76, 0.68, 1.96], [6.66, 2.57, 0.49], [6.82, 0.48, 8.24], [0.97, 9.3, 5.27], [3.38, 7.36, 5.09], [2.19, 1.21, 7.39], [0.06, 3.91, 6.72], [8.97, 6.79, 5.96], [2.43, 8.86, 2.11]]}}, "density": {"method": "The volume that VASP's r²SCAN+rVV10 gave after the learned potential's quench.", "known_error": "It was 4% from the measured density (root mean square) in 45 oxide glasses and dense films.", "g_per_cm3": 5.61}, "thermal_conductivity": {"method": "Calculated by the harmonic theory of Allen and Feldman, in r²SCAN+rVV10 without spin, by our plane-wave PAW DFT code. That relaxed the cell's atoms again at its volume, to 0.003 eV/Å, and found its force constants by perturbation theory, at 500 eV and Γ. They were interpolated to 4×4×4 wavevectors, with the long-ranged forces of the Born charges. A mode's diffusivity sums its couplings to the others by the heat flux, and we gave that sum's delta function a Gaussian's standard deviation of 0.95 meV, which is four spacings of the lower half of the modes. The modes have Bose–Einstein statistics, and the structure is frozen at every temperature. Anharmonicity, the long free paths of sound waves, any electrons' heat and a film's interfaces are left out.", "known_error": "It usually reads low, and it failed its check on films. For about 55 bulk oxide glasses at room temperature, it gave a median 0.8 of the measured value, and 0.65 to 1.1 for eight in ten. About a quarter of those were measured as diffusivities, which we multiplied by our own heat capacities. For 19 oxide and nitride films the median was 0.8 too, but that range was 0.5 to 1.6, and it predicted the changes between one laboratory's films no better than assuming none. In–Zn and In–Ga–Zn oxides read 0.45 to 0.75, and no oxide of Hf or Zr could be checked. Other temperatures are nearly unchecked, and the cold values can be much lower still, as Si₃N₄'s was at 100 K.", "at_300_k_w_per_m_k": 0.806, "along_x_y_and_z_at_300_k_w_per_m_k": [0.867, 0.748, 0.804], "by_temperature_w_per_m_k": {"100 K": 0.493, "150 K": 0.624, "200 K": 0.709, "250 K": 0.767, "300 K": 0.806, "400 K": 0.854, "500 K": 0.88, "600 K": 0.895}}, "dielectric_response": {"method": "Perturbation theory in r²SCAN+rVV10 by our DFT code, on a shifted 2×2×2 mesh, with the ions' part from the harmonic modes at Γ. One soft mode can dominate that part in a cell.", "known_error": "These weren't themselves checked against measurements. In 356 oxide cells both constants were a median 2% above those of a method in VASP, whose static constant erred by about 25% against measured oxides. That one was 1.6 to 1.8 times too high for five of nine films with much La or Zr, and only 0.4 to 0.6 of the four highest measured constants, those of Nb₂O₅, SrTa₂O₆, LaLuO₃ and a bismuth borate.", "electronic_dielectric_constant": 4.12, "static_dielectric_constant": 15.5, "mean_born_charges_e": {"Ga": 2.81, "O": -2.05, "Zn": 2.14}}, "run_times": ["r²SCAN+rVV10 relaxation, perturbation theory with a field and Allen–Feldman sums in our DFT code (98 atoms): 695 s on 16 vCPUs (Intel Xeon)."]}